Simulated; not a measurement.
{"formula": "Mg3Nb2O8", "space_group": "Cmce", "property": "point defect", "of": {"defect": "W on Nb's site"}, "method": {"name": "r²SCAN supercell at one k-point, searched from several starting structures in PBEsol, relaxed in VASP, given its energies by single points in our DFT code, corrected for its size, and set against HSE06's band edges", "program": "VASP 6.6.1 for the supercells' structures, with our DFT code for their energies, our DFT code for the band edges and the permittivity, and pydefect 0.10.1 for the correction", "known_error": "Twenty donors' levels were 0.15 eV from measured ones on average, but the seven deeper than 0.1 eV were 0.4 off and the worst 1.4; formation energies were 0.5 eV off for Schottky and Frenkel pairs, nearly all in halides, and a like calculation of neutral oxygen vacancies was 0.8 eV off. All those tests but the oxygen vacancies' had VASP's energies for the supercells, and not our DFT code's. The cells weren't relaxed again in our DFT code, which would usually change the energies only slightly. A capture's relaxation and emission peak are more sensitive to that."}, "notes": ["Charges from +1 to −3 were calculated, in a supercell of 78 atoms whose images lie 10.5 Å apart. There, at one mean-value k-point, away from Γ, VASP relaxed 19 defect structures with PBEsol, and then, with r²SCAN, the best at each charge that the defect held. A relaxation stops, often at its first step in the second functional, once it is predicted to gain under 4 meV more in the first or 8 meV in the second, and that gain is counted. One that runs out of steps may have up to 50 meV left. The size correction (after Kumagai and Oba) uses a static permittivity of 8.1 to 9.1 by axis.", "Spin–orbit coupling is left out, though it is strong in the 5d shell of W, so any level or spin that involves that shell is less sure.", "The remaining notes are on the crystal's structure and ground state.", "In a wide-gap oxide of Ti, V, Nb, Ta, Mo or W, the gap in r²SCAN is typically 0 to 15% below the measured edge of absorption, by our tests."], "caution": "Some of these results are doubtful; see the notes after them.", "structure": {"cell": {"a": 6.124, "b": 11.861, "c": 8.574}, "sites": [["Mg", "4a", 0, 0, 0], ["Mg", "8e", 0.25, 0.1305, 0.25], ["Nb", "8f", 0, 0.1246, 0.6176], ["O", "8f", 0, 0.0012, 0.2423], ["O", "8f", 0, 0.2434, 0.2322], ["O", "16g", 0.2418, 0.1162, 0.4917]], "relaxed_in": "r²SCAN", "starting_structure": "a guess, made by putting other elements into another crystal's structure, and relaxing or resizing it with learned potentials"}, "values": {"host_band_gap_eV": 6.11, "stable_charges": [1, 0, -1, -2, -3], "transition_levels": [{"charges": "+1/0", "above_valence_band_eV": 4.53, "below_conduction_band_eV": 1.58}, {"charges": "0/-1", "above_valence_band_eV": 5.3, "below_conduction_band_eV": 0.81}, {"charges": "-1/-2", "above_valence_band_eV": 5.94, "below_conduction_band_eV": 0.17}, {"charges": "-2/-3", "above_valence_band_eV": 5.97, "below_conduction_band_eV": 0.14}], "formation_energy_with_fermi_level_at_valence_band_top_eV": {"+1": -3.34, "0": 1.19, "-1": 6.49, "-2": 12.43, "-3": 18.4}, "formation_energy_with_fermi_level_in_mid_gap_eV": -0.29, "growth_for_these_energies": {"favours_the_defect": "most", "chemical_potentials_from_elements_at_0_K_eV": {"W": 0.0, "Nb": -2.2}, "in_equilibrium_with": ["the phases into which the crystal would decompose, in its place", "elemental W", "solid Mg₄Nb₂O₉ from the Materials Project", "solid MgNb₂O₆ from the Materials Project", "solid MgWO₄ from the Materials Project"]}, "unpaired_electrons": {"+1": 0, "0": 1, "-1": 0, "-2": 1, "-3": 0}, "capture_of_a_carrier": {"charge_before": 0, "captures": "hole", "zero_phonon_line_eV": 4.53, "relaxation_energy_eV": 1.4, "mean_phonon_energy_meV": 73, "huang_rhys_factor": 19.1, "classical_barrier_to_nonradiative_capture_eV": 1.75, "emission_peak_if_radiative_eV": 3.13, "emission_width_at_300_K_eV": 0.8}}, "ground_state": {"method": "r²SCAN", "program": "our DFT code", "energy_above_hull_meV_per_atom": 46, "magnetic_order": "none"}, "notes_on_the_results": {"notes": ["Aligned by the mean electrostatic potential, HSE06's valence-band top lies 0.75 eV below r²SCAN's, and its conduction-band bottom 0.39 eV above r²SCAN's, whose gap is 4.97 eV with the supercell's settings. Unless it is said below, a deep level stays put while those edges move, so its depth changes by that edge's shift.", "The formation energies and levels are from single points in our DFT code with r²SCAN, at the same k-point, on the structures that VASP relaxed: the perfect cell's and the defect's at charges of +1, 0, −1, −2 and −3. The elements' energies are our DFT code's too, as the chemical potentials are. The structures, the spins, the orbitals that decide which states count and the relaxation that follows a capture are VASP's. So are r²SCAN's own gap and band edges above, and the energy by which the perfect crystal traps a carrier, which therefore compares only roughly with the energies here.", "At a charge of +1, it has 4 O at 1.78 to 1.83 Å, where Nb had 4 O at 1.83 to 1.92 Å. At a charge of 0, with one unpaired electron and 80% of the atoms' spin on one W, it has 4 O at 1.83 to 1.90 Å, where Nb had 4 O at 1.83 to 1.92 Å. At a charge of −1, it has 4 O at 1.82 to 1.96 Å, where Nb had 4 O at 1.83 to 1.92 Å, and one O atom has moved 0.8 Å off its site. At a charge of −2, with one unpaired electron and 73% of the atoms' spin on one W and one Nb, it has 4 O at 1.83 to 2.06 Å, where Nb had 4 O at 1.83 to 1.92 Å, and lies 0.4 Å off the site. At a charge of −3, it has 4 O at 1.83 to 2.15 Å, where Nb had 4 O at 1.83 to 1.92 Å, and lies 0.6 Å off the site.", "These energies put the crystal 46 meV per atom above its competing phases of other formulas, so it is taken as level with them, which narrows the chemical potentials' range or fixes them.", "At a charge of 0 the defect can capture a hole from the valence-band top, which frees 4.53 eV. The atoms then move, by 2.6 amu^½ Å in mass-weighted distance, and give 1.40 eV to phonons, so the emission peaks at 3.13 eV. Of that relaxation, 0.37 eV is the correction for the cell's size, mostly for the ions' polarisation beyond it. The motion and its forces are only those within the cell. By the forces that set off that motion, the phonons' mean energy is 73 meV, and so the Huang–Rhys factor is 19. That makes the band 0.75 eV wide at half its height in the cold, and 0.80 eV at 300 K. The two states' parabolas cross 1.8 eV up, which is the classical barrier to capture without light. Any error in HSE06's gap passes into these energies. Stiff modes rule the phonons' mean energy, so the Huang–Rhys factor is a lower bound. This isn't the light of a transition within W's own d or f shells, which wasn't calculated. The hole is taken from its band's edge, though by this method it first traps itself in this crystal, by 0.57 eV, which would lower the zero-phonon line by as much. In our tests in GaN, this method's emission peaks were 0.15 to 0.9 eV too low.", "Where W has a partly filled d or f shell, its levels are less sure, since r²SCAN misplaces such a shell. That near the conduction-band bottom, and at so high a charge, (−1/−2) and (−2/−3) may not lie in the gap at all, given the error of the correction for the cell's size.", "O₂ is taken as no richer than at 1000 K and 1 bar, and all else is at 0 K. With the Fermi level less than 3.34 eV above the valence-band top its energy is below zero, so it would form until it had pushed the Fermi level back.", "The size correction reaches 1.8 eV, so the energy at a charge of −3 is less sure. The level (−1/−2) lies inside r²SCAN's own conduction band, and would leave the gap if it moved with that edge to HSE06's. The level (−2/−3) lies inside r²SCAN's own conduction band, and would leave the gap if it moved with that edge to HSE06's. By this method, the last electron at a charge of −1, −2 and −3 is bound hardly more deeply, if at all, than one that traps itself in the perfect crystal, which gains 0.91 eV with its self-interaction avoided. So it may belong or pass to the host, and those charges may not be stable. The charge −2 is stable by only 0.01 eV, which is within this method's error, so it may not be stable at all. Each charge's spin was chosen at a k-point that splits degenerate levels, and in PBEsol unless another came close there, so a higher one may be the true one. Only the nearest neighbours are listed, so longer bonds may be left out. In such a compound of Nb, HSE06's gap may be too wide as well as too narrow, and the levels' depths err with it. The edges' error also passes into the formation energies of charged states, and of those with a shallow or localised carrier."]}, "run_times": {"this_property": ["Our DFT code, r²SCAN single point (26 atoms, 45 k-points): 11 s on 4 vCPUs (Intel Xeon).", "Our DFT code, HSE06 single point with band energies (26 atoms, 3×3×3 k-mesh, bands at 4 k-points): 2.0 min on 16 vCPUs (Intel Xeon).", "Our DFT code, r²SCAN single point with band energies (26 atoms, 90 k-points, bands at 4 k-points): 23 s on 4 vCPUs (Intel Xeon).", "Our DFT code, r²SCAN DFPT Γ-point phonons, permittivity and Born charges with their ground state (26 atoms, 45 k-points, further k-points of its own for the field's response): 55 s on 16 vCPUs (AMD EPYC).", "pydefect, finite-size charge corrections, 22 runs: 2 to 3 s each on 4 vCPUs, summing to 48 s.", "Our DFT code, r²SCAN single point, 6 runs (78 atoms, 1 k-point): from 17 s (charged cell) to 50 s (spin-polarised, charged cell) on 4 vCPUs (Intel Xeon), summing to 3.4 min.", "Its runs, timed or not, include those on the perfect crystal, and any on an element, but not those behind its hull of competing phases."]}}